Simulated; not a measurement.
{"material": "amorphous Si₈₁Mg₁₉ oxynitride with 9% N", "nominal_atomic_percent": {"Mg": 6.95, "N": 5.71, "O": 57.69, "Si": 29.65}, "how_its_cells_were_made": "The learned potential PET-MAD-S 1.6 cooled 6 melts of about 101 atoms (starting temperature 3900 to 4300 K) at 85 to 95 K/ps, with its pressure corrected to DFT's, to 45% of their starting temperature, and then to 300 K in a few ps. VASP, in r²SCAN+rVV10 without spin, then relaxed each glass's atoms and volume at 0 K. Springs kept the hot anions from pairing. So fast a quench leaves more disorder than a real glass has, and the composition may really crystallise or unmix.", "cell": "Number 1 of 6. One cell's values scatter about the glass's.", "atoms_in_the_cell": {"Mg": 7, "N": 6, "O": 58, "Si": 30}, "structure": {"method": "A learned potential's quench, last relaxed in r²SCAN+rVV10 by our DFT code.", "cubic_cell_side_angstrom": 10.929, "positions_angstrom": {"Mg": [[1.24, 5.88, 0.07], [3.29, 8.76, 4.43], [4.75, 3.73, 2.84], [1.41, 8.82, 10.45], [0.8, 9.73, 3.28], [2.35, 0.77, 5.43], [8.62, 2.01, 7.81]], "N": [[4.44, 3.8, 4.95], [1.13, 1.23, 3.74], [6.3, 8.64, 4.81], [0.45, 9.97, 5.58], [4.52, 6.62, 4.68], [0.91, 5.78, 2.14]], "O": [[8.67, 4.12, 6.85], [4.9, 7.55, 7.07], [5.72, 10.53, 2.92], [6.11, 5.3, 2.63], [1.6, 7.93, 3.79], [0.34, 4.63, 6.63], [10.04, 0.51, 7.56], [1.13, 9.91, 8.25], [8.6, 10.08, 5.78], [10.23, 8.08, 2.79], [1.07, 4.08, 10.29], [2.74, 7.29, 0.31], [0.93, 9.83, 1.18], [3.7, 5.56, 2.43], [0.64, 1.36, 9.6], [2.43, 8.23, 6.4], [6.79, 5.15, 8.47], [7.28, 7.98, 6.87], [3.7, 1.35, 3.72], [7.09, 5.09, 0.14], [3.75, 10.28, 5.7], [2.08, 5.02, 4.51], [2.48, 1.16, 1.33], [6.44, 3.19, 6.72], [6.24, 10.52, 6.82], [7.62, 10.06, 10.12], [9.71, 5.86, 8.47], [10.67, 6.19, 4.55], [10.13, 3.22, 8.61], [1.58, 1.39, 7.07], [3.01, 10.17, 10.74], [0.38, 7.28, 9.91], [9.27, 8.52, 8.82], [9.9, 2.71, 0.23], [10.77, 3.58, 4.23], [9.79, 1.35, 5.19], [5.34, 7.89, 2.43], [5.5, 2.19, 2.11], [6.69, 5.73, 5.88], [4.91, 6.08, 10.09], [4.14, 10.49, 8.38], [7.76, 8.94, 2.54], [8.4, 6.36, 2.1], [8.15, 3.69, 1.99], [5.47, 0.35, 10.58], [2.98, 7.41, 8.8], [4.43, 1.58, 6.69], [0.16, 7.68, 7.24], [2.94, 9.91, 2.75], [7.19, 7.39, 9.88], [3.16, 5.65, 6.79], [6.06, 1.61, 4.65], [9.62, 1.72, 2.64], [7.41, 1.58, 9.14], [4.88, 8.66, 10.16], [2.55, 3.41, 2.51], [9.11, 8.3, 0.44], [7.78, 1.23, 0.8]], "Si": [[6.28, 9.05, 3.18], [5.31, 1.13, 3.26], [1.01, 8.99, 6.82], [4.95, 6.45, 3.05], [6.03, 7.26, 5.9], [4.46, 10.21, 9.94], [2.41, 10.46, 1.33], [7.08, 0.65, 10.36], [0.72, 0.63, 8.14], [6.5, 5.95, 9.83], [10.36, 7.34, 8.64], [3.7, 5.21, 5.33], [7.1, 4.64, 6.98], [8.82, 2.32, 1.37], [2.19, 4.97, 2.76], [3.91, 7.36, 10.17], [8.84, 7.92, 1.96], [7.48, 5.1, 1.69], [2.4, 1.78, 2.8], [3.36, 7.2, 7.27], [5.29, 2.58, 5.73], [0.44, 6.98, 3.27], [10.03, 4.53, 7.66], [7.19, 9.4, 6.11], [8.23, 8.6, 10.04], [10.57, 1.98, 3.91], [0.1, 2.87, 10.01], [10.0, 10.86, 5.98], [0.41, 4.83, 5.03], [4.65, 10.89, 6.89]]}}, "density": {"method": "The volume that VASP's r²SCAN+rVV10 gave after the learned potential's quench.", "known_error": "It was 4% from the measured density (root mean square) in 45 oxide glasses and dense films.", "g_per_cm3": 2.58}, "thermal_conductivity": {"method": "Calculated by the harmonic theory of Allen and Feldman, in r²SCAN+rVV10 without spin, by our plane-wave PAW DFT code. That relaxed the cell's atoms again at its volume, to 0.003 eV/Å, and found its force constants by perturbation theory, at 500 eV and Γ. They were interpolated to 4×4×4 wavevectors, with the long-ranged forces of the Born charges. A mode's diffusivity sums its couplings to the others by the heat flux, and we gave that sum's delta function a Gaussian's standard deviation of 1.5 meV, which is four spacings of the lower half of the modes. The modes have Bose–Einstein statistics, and the structure is frozen at every temperature. Anharmonicity, the long free paths of sound waves, any electrons' heat and a film's interfaces are left out.", "known_error": "It usually reads low, and it failed its check on films. For about 55 bulk oxide glasses at room temperature, it gave a median 0.8 of the measured value, and 0.65 to 1.1 for eight in ten. About a quarter of those were measured as diffusivities, which we multiplied by our own heat capacities. For 19 oxide and nitride films the median was 0.8 too, but that range was 0.5 to 1.6, and it predicted the changes between one laboratory's films no better than assuming none. In–Zn and In–Ga–Zn oxides read 0.45 to 0.75, and no oxide of Hf or Zr could be checked. Other temperatures are nearly unchecked, and the cold values can be much lower still, as Si₃N₄'s was at 100 K.", "at_300_k_w_per_m_k": 1.01, "along_x_y_and_z_at_300_k_w_per_m_k": [0.934, 1.17, 0.914], "by_temperature_w_per_m_k": {"100 K": 0.468, "150 K": 0.676, "200 K": 0.822, "250 K": 0.927, "300 K": 1.01, "400 K": 1.11, "500 K": 1.18, "600 K": 1.22}}, "dielectric_response": {"method": "Perturbation theory in r²SCAN+rVV10 by our DFT code, on a shifted 2×2×2 mesh, with the ions' part from the harmonic modes at Γ. One soft mode can dominate that part in a cell.", "known_error": "These weren't themselves checked against measurements. In 356 oxide cells both constants were a median 2% above those of a method in VASP, whose static constant erred by about 25% against measured oxides. That one was 1.6 to 1.8 times too high for five of nine films with much La or Zr, and only 0.4 to 0.6 of the four highest measured constants, those of Nb₂O₅, SrTa₂O₆, LaLuO₃ and a bismuth borate.", "electronic_dielectric_constant": 2.49, "static_dielectric_constant": 5.85, "mean_born_charges_e": {"Mg": 2.04, "N": -1.98, "O": -1.7, "Si": 3.2}}, "run_times": ["r²SCAN+rVV10 relaxation, perturbation theory with a field and Allen–Feldman sums in our DFT code (101 atoms): 392 s on 16 vCPUs (AMD EPYC)."]}